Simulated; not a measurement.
{"formula": "Sr2MnGaSe5", "space_group": "Cmc2_1", "property": "relaxed structure and formation energy", "method": {"name": "r²SCAN+rVV10", "program": "dft"}, "notes": ["A learned potential took the relaxation's first steps, and DFT finished it. No distortion of lower symmetry was looked for, except any that an order of spins or orbitals brings, so the crystal may be unstable against one.", "The hull is built from a list of measured and predicted phases of these elements, in the same method. Most of those were relaxed by a learned potential and then loosely by DFT, which in a few left the potential's cell as it was.", "In our tests the cohesive energies of 22 transition metals missed by 0.4 eV per atom on average, and a compound carries its elements' errors in proportion.", "The states at the Fermi level are averaged over about 0.1 eV.", "A label such as Sr1 counts that element's sites, in the structure's order.", "Our list of phases has no other structure of this formula, so none was compared.", "Without a U, r²SCAN+rVV10 can turn an insulating sulfide or selenide with moments into a metal, as r²SCAN did GaV₄S₈ in our tests, though most such metals had no gap in HSE06 either.", "r²SCAN+rVV10 can give a metal moments that are too large, or that the real one lacks, and can choose the wrong order."], "structure": {"cell": {"a": 3.994, "b": 17.809, "c": 12.631}, "sites": [["Sr", "4a", 0, 0.1184, 0], ["Sr", "4a", 0, 0.1327, 0.3672], ["Mn", "4a", 0, 0.2096, 0.6576], ["Ga", "4a", 0, 0.4372, 0.2512], ["Se", "4a", 0, 0.0555, 0.6393], ["Se", "4a", 0, 0.2887, 0.0251], ["Se", "4a", 0, 0.3068, 0.3066], ["Se", "4a", 0, 0.3504, 0.6794], ["Se", "4a", 0, 0.497, 0.9113]], "relaxed_in": "r²SCAN+rVV10", "before_relaxation": {"source": "a calculated one from the Alexandria database", "space_group": "Cmc2_1", "cell": {"a": 4.031, "b": 18.139, "c": 12.722}, "sites": [["Sr", "4a", 0, 0.1179, 0], ["Sr", "4a", 0, 0.1307, 0.3657], ["Mn", "4a", 0, 0.2119, 0.6522], ["Ga", "4a", 0, 0.4347, 0.245], ["Se", "4a", 0, 0.0585, 0.6321], ["Se", "4a", 0, 0.2864, 0.0199], ["Se", "4a", 0, 0.304, 0.2962], ["Se", "4a", 0, 0.3504, 0.6777], ["Se", "4a", 0, 0.4997, 0.9063]]}}, "values": {"formation_energy_eV_per_atom": -1.433, "energy_above_hull_meV_per_atom": 61, "cohesive_energy_eV_per_atom": 4.09, "band_gap_eV": 0.0, "states_at_fermi_level_per_eV_per_atom": 0.37, "unenhanced_sommerfeld_coefficient_mJ_per_K2_per_mol_of_atoms": 0.88, "density_g_per_cm3": 5.14, "volume_Å3_per_atom": 24.96, "magnetic_order": "ferromagnetic", "kind_of_order_is_decided_in_this_method": true, "net_moment_μB_per_formula_unit": 4.0, "dimensions_of_bonding": 3, "is_polar": true, "nearest_neighbours_Å": {"Ga–Se": 2.34, "Mn–Se": 2.52, "Sr–Se": 3.05}, "neighbours": {"Sr1": "8 Se at 3.05 to 3.56 Å", "Sr2": "8 Se (7 at 3.10 to 3.19 and 1 at 3.70 Å) [1 more Se at 4.42 Å]", "Mn": "6 Se (1 at 2.52, 2 at 2.61 and 3 at 2.76 Å) [MnSe₆ octahedron, angles 83 to 100°]", "Ga": "4 Se (1 at 2.34, 1 at 2.43 and 2 at 2.45 Å) [GaSe₄ tetrahedron, angles 103 to 118°]", "Se1": "2 Ga at 2.45 Å (109° apart), 1 Mn at 2.76 Å and 2 Sr at 3.56 and 3.70 Å", "Se2": "2 Mn at 2.61 Å (100° apart) and 3 Sr (1 at 3.05 and 2 at 3.15 Å)", "Se3": "1 Ga at 2.43 Å, 2 Mn at 2.76 Å and 3 Sr (1 at 3.19 and 2 at 3.42 Å)", "Se4": "1 Mn at 2.52 Å and 4 Sr (2 at 3.07 and 2 at 3.11 Å)", "Se5": "1 Ga at 2.34 Å and 4 Sr (2 at 3.10 and 2 at 3.15 Å)"}, "shortest_distances_of_other_pairs_Å": {"Mn–Ga": 3.5, "Sr–Ga": 3.85, "Sr–Mn": 3.92, "Sr–Sr": 3.99, "Mn–Mn": 3.99, "Ga–Ga": 3.99}, "lowest_mixture_of_other_formulas": [{"formula": "SrGa2Se4", "space_group": "Fddd", "share_of_atoms": 0.389, "formation_energy_eV_per_atom": -1.235, "structure_is_from": "OQMD"}, {"formula": "SrSe", "space_group": "Fm-3m", "share_of_atoms": 0.333, "formation_energy_eV_per_atom": -2.388, "structure_is_from": "the Materials Project"}, {"formula": "MnSe2", "space_group": "P-3m1", "share_of_atoms": 0.167, "formation_energy_eV_per_atom": -0.685, "structure_is_by_analogy": true}, {"formula": "MnSe", "space_group": "P6_3/mmc", "share_of_atoms": 0.111, "formation_energy_eV_per_atom": -0.93, "structure_is_from": "the Materials Project"}], "energy_above_that_mixture_meV_per_atom": 61}, "notes_on_the_results": {"notes": ["Through its 8 Se, Sr1 shares faces with 3 Sr, edges with 3 Sr, 3 Mn and 2 Ga, and corners with 4 Sr, 3 Mn and 2 Ga. Through its 8 Se, Sr2 shares faces with 3 Sr and 1 Mn, edges with 3 Sr and 2 Mn, and corners with 4 Sr, 2 Mn and 5 Ga. Through its 6 Se, Mn shares a face with 1 Sr, edges with 5 Sr, 2 Mn and 2 Ga, and corners with 5 Sr. Through its 4 Se, Ga shares edges with 2 Sr and 2 Mn, and corners with 7 Sr and 2 Ga (Ga–Se–Ga 109°).", "The formation energy is relative to fcc Sr (ferromagnetic in r²SCAN+rVV10, unlike the real metal; the moments lower that metal by about 8 meV per Sr atom), antiferromagnetic δ-Mn (lower in r²SCAN+rVV10 than its usual form), α-Ga and trigonal Se.", "The MnSe₂ in the mixture lies 50 meV per atom below a measured form, which is in space group Pa-3 (COD 1010097)."], "on_the_method": {"known_error": "On compounds with a large volume per atom in our tests, it missed measured formation enthalpies by 0.06 eV per atom and volumes by 1.7% on average. Its competing phases and elements may have used any of our builds. Put on one zero, their energies agreed within 0.13 meV per atom in nine of ten, but about one magnetic run in fifty ended in another state."}}, "run_times": {"relaxation_and_ground_state": ["The learned potential PET-OMat, first guess at the structure, which DFT may not use (18 atoms): 11 s on 4 vCPUs (AMD EPYC).", "r²SCAN+rVV10 single point (18 atoms, 24 k-points, spin-polarised): 42 s on 4 vCPUs (AMD EPYC).", "r²SCAN+rVV10 single point, 14 runs (spin-polarised): from 24 s (18 atoms, 160 k-points, light settings) to 3.7 min (72 atoms, 40 k-points, light settings) on 16 vCPUs (AMD EPYC), summing to 16 min.", "r²SCAN+rVV10 relaxation, 3 runs (spin-polarised): from 86 s (18 atoms, 80 k-points, 9 steps) to 3.9 min (36 atoms, 150 k-points, 6 steps) on 16 vCPUs (AMD EPYC), summing to 7.5 min.", "r²SCAN+rVV10 single point with band energies, 2 runs (18 atoms, 300 k-points, spin-polarised): 65 s (bands at 4 k-points) and 2.0 min (bands at 118 k-points) on 16 vCPUs (AMD EPYC).", "Together these used 7.0 vCPU-hours."]}}